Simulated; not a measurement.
{"formula": "CaSeO4", "space_group": "P2_1/c", "property": "band gap under pressure", "method": {"name": "r²SCAN, from cells of slightly less and more volume with the shape and atoms relaxed, at 0 K", "program": "dft", "known_error": "In our tests of r²SCAN on nine mostly stiff crystals without moments, the gap's dE/d ln V was on average 1.0 eV from the measured one and its dE/dP 7 meV per GPa, though a soft crystal's error per GPa can be many times that."}, "notes": ["The remaining notes are on the crystal's structure and ground state.", "A real form can lie above another if it is made at high pressure or temperature. DFT can also misrank two forms, as r²SCAN puts rutile above anatase, and hcp Co above bcc.", "The gap in r²SCAN is typically 20 to 30% too narrow, by our tests."], "caution": "The crystal's structure or ground state is in some doubt; see the notes after the results.", "values": {"gap_slope_with_pressure_meV_per_GPa": 40.2, "gap_slope_with_log_volume_eV": -2.8, "least_direct_gap_slope_with_log_volume_eV": -2.8, "hydrostatic_bulk_modulus_GPa": 69.6}, "structure": {"cell": {"a": 6.691, "b": 7.088, "c": 8.316, "beta": 127.12}, "sites": [["Ca", "4e", 0.1876, 0.149, 0.2788], ["Se", "4e", 0.3107, 0.6621, 0.195], ["O", "4e", 0.1197, 0.6546, 0.607], ["O", "4e", 0.1772, 0.5008, 0.2438], ["O", "4e", 0.3432, 0.6018, 0.0208], ["O", "4e", 0.3993, 0.2095, 0.1131]], "relaxed_in": "r²SCAN", "starting_structure": "a calculated one from the Materials Project"}, "ground_state": {"method": "r²SCAN", "program": "dft", "energy_above_hull_meV_per_atom": 8, "band_gap_eV": 4.54, "magnetic_order": "none"}, "notes_on_the_results": {"notes": ["With 2% less and more volume (steps of 0.02 in ln V), and the shape and atoms relaxed, the pressure changes by +1.47 and −1.31 GPa, which is a bulk modulus of 69.6 GPa. Each 1% of volume changes a by 0.35%, b by 0.36% and c by 0.27%, and the angles too.", "The r²SCAN gap changes by +57 meV when squeezed and by −54 meV when stretched, so dE/d ln V is −2.80 eV and dE/dP is 40.2 meV per GPa.", "The gap stays direct, so the least direct gap has nearly the same slope.", "The remaining notes are on the crystal's structure and ground state.", "The crystal lies 8 meV per atom above another structure of this formula, one from the Materials Project in space group Cmce."]}, "run_times": {"this_property": ["r²SCAN relaxation in a fixed cell, 9 runs (24 atoms, 126 k-points): from 12 s (3 steps) to 31 s (5 steps) on 16 vCPUs, summing to 2.9 min.", "r²SCAN single point with band energies, 3 runs (24 atoms, 36 k-points, bands at 54 k-points): 10 to 12 s each on 16 vCPUs, summing to 33 s.", "Together these used 55 vCPU-minutes."]}}